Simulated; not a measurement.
{"formula": "MgPd12Bi3", "space_group": "P4/mmm", "property": "relaxed structure and formation energy", "method": {"name": "r²SCAN", "program": "dft", "known_error": "On alloys and other crystals with few anions or none in our tests, it missed measured formation enthalpies by 0.05 eV per atom and volumes by 1.5% on average. Its competing phases and elements may have used any of our builds. Put on one zero, their energies agreed within 0.13 meV per atom in nine of ten, but about one magnetic run in fifty ended in another state."}, "notes": ["A learned potential took the relaxation's first steps, and DFT finished it. No distortion of lower symmetry was looked for, except any that an order of spins or orbitals brings, so the crystal may be unstable against one.", "The hull is built from a list of measured and predicted phases of these elements, in the same method. Most of those were relaxed by a learned potential and then loosely by DFT, which in a few left the potential's cell as it was.", "In our tests the cohesive energies of 22 transition metals missed by 0.4 eV per atom on average, and a compound carries its elements' errors in proportion.", "Without spin–orbit coupling, which lowers free atoms of Tl, Pb, Bi and Po, the cohesive energy is too high.", "The states at the Fermi level are averaged over about 0.1 eV.", "A label such as Pd1 counts that element's sites, in the structure's order.", "The formation energy is relative to hcp Mg, fcc Pd (ferromagnetic in r²SCAN, unlike the real metal; the moments lower that metal by about 10 meV per Pd atom) and rhombohedral Bi.", "Our list of phases has no other structure of this formula, so none was compared."], "values": {"formation_energy_eV_per_atom": -0.308, "energy_above_hull_meV_per_atom": 3, "cohesive_energy_eV_per_atom": 3.92, "band_gap_eV": 0.0, "states_at_fermi_level_per_eV_per_atom": 0.25, "unenhanced_sommerfeld_coefficient_mJ_per_K2_per_mol_of_atoms": 0.59, "density_g_per_cm3": 11.97, "volume_Å3_per_atom": 16.71, "magnetic_order": "none", "formation_energy_with_spin_orbit_eV_per_atom": -0.265, "band_gap_with_spin_orbit_eV": 0.0, "states_at_fermi_level_with_spin_orbit_per_eV_per_atom": 0.3, "dimensions_of_bonding": 3, "is_polar": false, "nearest_neighbours_Å": {"Mg–Pd": 2.79, "Pd–Pd": 2.79, "Pd–Bi": 2.81}, "neighbours": {"Mg": "12 Pd (8 at 2.79 and 4 at 2.88 Å) [cuboctahedron]", "Pd1": "8 Pd at 2.79 Å and 4 Mg at 2.88 Å [cuboctahedron]", "Pd2 and Pd3": "4 Bi at 2.88 Å and 8 Pd at 2.84 to 2.95 Å [cuboctahedron]", "Pd4": "2 Mg at 2.79 Å, 8 Pd (2 at 2.79, 4 at 2.88 and 2 at 2.95 Å) and 2 Bi at 2.81 Å [cuboctahedron]", "Pd5": "8 Pd (2 at 2.84, 4 at 2.88 and 2 at 2.89 Å) and 4 Bi (2 at 2.89 and 2 at 2.98 Å) [cuboctahedron]", "Bi1 and Bi2": "12 Pd at 2.81 to 2.98 Å [cuboctahedron]"}, "shortest_distances_of_other_pairs_Å": {"Mg–Bi": 3.85}, "lowest_mixture_of_other_formulas": [{"formula": "MgPd9Bi2", "space_group": "P4/mmm", "share_of_atoms": 0.75, "formation_energy_eV_per_atom": -0.335, "structure_is_from": "Alexandria"}, {"formula": "Pd3Bi", "space_group": "Pmma", "share_of_atoms": 0.25, "formation_energy_eV_per_atom": -0.239, "structure_is_from": "the Materials Project"}], "energy_above_that_mixture_meV_per_atom": 3}, "structure": {"cell": {"a": 4.067, "c": 16.167}, "sites": [["Mg", "1a", 0, 0, 0], ["Pd", "1c", 0.5, 0.5, 0], ["Pd", "1d", 0.5, 0.5, 0.5], ["Pd", "2h", 0.5, 0.5, 0.25], ["Pd", "4i", 0, 0.5, 0.1178], ["Pd", "4i", 0, 0.5, 0.373], ["Bi", "1b", 0, 0, 0.5], ["Bi", "2g", 0, 0, 0.2379]], "relaxed_in": "r²SCAN", "before_relaxation": {"source": "a calculated one from the Alexandria database", "space_group": "P4/mmm", "cell": {"a": 4.1, "c": 16.328}, "sites": [["Mg", "1a", 0, 0, 0], ["Pd", "1c", 0.5, 0.5, 0], ["Pd", "1d", 0.5, 0.5, 0.5], ["Pd", "2h", 0.5, 0.5, 0.2495], ["Pd", "4i", 0, 0.5, 0.1178], ["Pd", "4i", 0, 0.5, 0.3727], ["Bi", "1b", 0, 0, 0.5], ["Bi", "2g", 0, 0, 0.2382]]}}, "notes_on_the_results": {"notes": ["The values with spin–orbit coupling rest on a further run, with no atom moved. All the others leave it out. In our tests on four compounds of Pb, formation energies lay 0.12 eV per atom below measured enthalpies on average without the coupling, and 0.03 below with it. The coupling's change in the states at the Fermi level is only rough, above all near a band's edge, since its tetrahedra aren't corrected for the bands' curvature.", "The relaxed crystal is itself among the listed phases, one from Alexandria.", "No lower state came from starting with parallel spins."]}, "run_times": {"relaxation_and_ground_state": ["The learned potential PET-MAD, first guess at the structure, which DFT may not use (16 atoms): 11 s on 4 vCPUs (Intel Xeon).", "r²SCAN single point, 4 runs (16 atoms): from 18 s (144 k-points, light settings) to 48 s (144 k-points, spin-polarised, light settings) on 4 vCPUs (Intel Xeon), summing to 2.1 min.", "r²SCAN single point (16 atoms, 768 k-points): 17 s on 16 vCPUs (AMD EPYC).", "r²SCAN relaxation (16 atoms, 243 k-points, 5 steps): 29 s on 16 vCPUs (Intel Xeon).", "r²SCAN single point with band energies (16 atoms, 196 k-points, bands at 103 k-points): 16 s on 16 vCPUs (AMD EPYC).", "r²SCAN single point with density of states (16 atoms, 98 k-points, 784-point k-mesh for the density of states): 16 s on 16 vCPUs (Intel Xeon).", "r²SCAN+SOC single point with density of states (16 atoms, 98 k-points, 784-point k-mesh for the density of states): 49 s on 16 vCPUs (AMD EPYC).", "Together these used 43 vCPU-minutes."]}}